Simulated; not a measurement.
{"formula": "SnB2O3F2", "space_group": "P31m", "property": "point defect", "of": {"defect": "In on Sn's site"}, "method": {"name": "HSE06 supercell at one k-point, with the atoms held where r²SCAN+rVV10 left them after a search in PBEsol, and corrected for its size", "program": "VASP 6.6.1, with our DFT code for the band gap and the permittivities, and pydefect 0.10.1 for the correction"}, "notes": ["Charges from +1 to −1 were calculated, in a supercell of 96 atoms whose images lie 10.1 Å apart. There, at one mean-value k-point, away from Γ, VASP relaxed nine defect structures with PBEsol, and then, with r²SCAN+rVV10, the best at each charge that the defect held. A relaxation stops, often at its first step in the second functional, once it is predicted to gain under 4 meV more in the first or 8 meV in the second, and that gain is counted. One that runs out of steps may have up to 50 meV left. The size correction (after Kumagai and Oba) uses a static permittivity of 8.9 to 12.7 by axis.", "Only the nearest neighbours are listed, so longer bonds may be left out.", "The remaining notes are on the crystal's structure and ground state.", "The gap in r²SCAN+rVV10 is typically 20 to 30% too narrow, by our tests."], "caution": "Some of these results are doubtful; see the notes after them.", "values": {"host_band_gap_eV": 5.8, "stable_charges": [1, 0, -1], "transition_levels": [{"charges": "+1/0", "above_valence_band_eV": 1.21, "below_conduction_band_eV": 4.6}, {"charges": "0/-1", "above_valence_band_eV": 2.61, "below_conduction_band_eV": 3.2}]}, "structure": {"cell": {"a": 4.497, "c": 4.67}, "sites": [["Sn", "1a", 0, 0, 0], ["B", "2b", "1/3", "2/3", 0.4104], ["O", "3c", 0.3924, 0, 0.3059], ["F", "2b", "1/3", "2/3", 0.7148]], "relaxed_in": "r²SCAN+rVV10", "starting_structure": "a calculated one from the Open Quantum Materials Database"}, "ground_state": {"method": "r²SCAN+rVV10", "program": "our DFT code", "energy_above_hull_meV_per_atom": 0, "magnetic_order": "none"}, "notes_on_the_results": {"notes": ["VASP then ran HSE06 on three of the defect's structures and on the perfect cell, with the atoms held. Those are the states that were stable in r²SCAN or might become so, and the hybrid hasn't tested any other charge. The valence-band top is the perfect cell's highest level, moved by r²SCAN's step from its k-point to the true top, and the gap of 5.8 eV is HSE06's by our DFT code. These values leave out spin–orbit coupling, which narrows the ground state's gap by 0.05 eV.", "As the Fermi level rises through the gap, the defect's charge goes from +1 to 0, then −1. (+1/0) lies 1.21 eV above the valence-band top and 4.60 eV below the conduction-band bottom. (0/−1) lies 2.61 eV above the valence-band top and 3.20 eV below the conduction-band bottom.", "Counting from the valence-band top, the study from r²SCAN+rVV10's energies, in the same gap, has (+1/0) at 1.23 eV; (0/−1) at 2.60 eV.", "At a charge of −1, it has 3 O at 2.52 Å and 6 F at 2.85 Å, where Sn had 3 O at 2.27 Å and 6 F at 2.92 Å. At a charge of 0, with one unpaired electron and 70% of the atoms' spin on one In, it has 3 O at 2.24 Å, where Sn had 3 O at 2.27 Å. At a charge of +1, it has 3 O at 2.12 Å, where Sn had 3 O at 2.27 Å.", "HSE06 often makes so wide a gap too narrow, by a few tenths of an eV or, in the widest, by over 2 eV, so levels may lie further from one edge or both than is given, and one just inside the true gap may be missed."], "on_the_method": {"known_error": "Twenty donors' levels were 0.13 eV from measured ones on average, but the eight deeper than 0.1 eV were 0.3 off and the worst 1.2."}}, "run_times": {"this_property": ["Our DFT code, r²SCAN single point (8 atoms, 5×5×5 k-mesh): 3 s on 4 vCPUs (Intel Xeon 6975P-C).", "Our DFT code, r²SCAN single point (8 atoms, 648 k-points): 11 s on 4 vCPUs (Intel Xeon).", "Our DFT code, r²SCAN single point with band energies, 3 runs (8 atoms): from 6 s (5×5×5 k-mesh, bands at 24 k-points) to 11 s (5×5×5 k-mesh, bands at 108 k-points) on 4 vCPUs (Intel Xeon), summing to 24 s.", "Our DFT code, HSE06 single point with band energies (8 atoms, 81 k-points, bands at 3 k-points): 16 s on 16 vCPUs (Intel Xeon).", "Our DFT code, r²SCAN DFPT Γ-point phonons, permittivity and Born charges with their ground state (8 atoms, 5×5×5 k-mesh, further k-points of its own for the field's response): 33 s on 4 vCPUs (Intel Xeon).", "pydefect, finite-size charge corrections, 10 runs: 2 to 3 s each on 4 vCPUs, summing to 26 s.", "Its runs, timed or not, include those on the perfect crystal, and the semilocal search for the defect's structures."]}}